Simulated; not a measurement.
{"title": "Selective deposition: binding and first reactions of SiH₃Cl [chlorosilane] on amorphous Al₂O₃ with 7.2 OH per nm²", "notation": "A star marks what is bound to the surface.", "series": [{"series": "Selective deposition: SiH₃Cl [chlorosilane] on each surface", "what_changes": "the surface"}, {"series": "Selective deposition: each precursor on amorphous Al₂O₃ with 7.2 OH per nm²", "what_changes": "the precursor"}], "method": {"slab": "The slab was cut from a glass that the learned potential PET-MAD-S 1.6 quenched from the melt, and that r²SCAN+rVV10 relaxed to zero stress. Its lower part is held, and carries three split water molecules. That potential placed the water, and annealed the slab, and r²SCAN+rVV10 then chose among several forms. For this record DFT relaxed all but the 52 held atoms of the slab's 111 (Al₃₆H₁₄O₆₁), in a periodic cell of 10.36 by 10.70 Å at 90° (1.11 nm²) that is 30 Å high.", "dft": "Plane-wave PAW DFT, with a cutoff of 540 eV (around which the plane waves fade out), the Γ point alone, Gaussian smearing of 0.01 eV and a dipole correction. Each gas is one molecule in a box, at the same cutoff. Structures were converged on r²SCAN+rVV10's own forces, to 0.03 eV/Å unless a doubt says otherwise, by our optimiser, in which a learned potential only chooses the next point. Each energy is then a single point with a search for lower electronic states, magnetic ones included. The values in HSE06-D3(BJ), optB88-vdW, rev-vdW-DF2 and ωB97M-V are such single points on r²SCAN+rVV10's structures, and not those methods' own minima or saddles.", "search_for_poses": "Poses of the whole molecule were proposed by the learned potential PET-MAD-S 1.6.0 and another learned potential, from 208 starts and by brief heating. DFT relaxed 6 of the lowest. The bound state is the lowest that stayed whole, of those and of the reactions' own starts, and a lower one may exist.", "search_for_reactions": "The sorts of reaction were chosen by rule, from the molecule's groups and the face's sites. Each was searched with the potential PET-MAD (PET-MAD-S 1.6, learned from r²SCAN without spin), with D3(BJ) added, from many docked starts at a few sites of each kind and from the lowest poses, by climbing from half-made bonds and by driving them. A second search with a learned potential proposed further paths. DFT followed the likeliest paths of the likeliest sorts, going by their tops and by how firmly their products are held. A product is its own path's, and a lower one may lie at another site. A saddle has a negative curvature in DFT, and was followed down on both sides. No barrier was searched for between the gas, the bound state and a path's own start, unless its outcome or doubts say so. A lower path, or another reaction altogether, may exist.", "warnings": "The optimiser's points go through the program's interface for dynamics, which can warn of a trajectory's energy whenever the search jumps to an unrelated structure. A real change of electronic state at a given structure shows against its single point, and is then listed as a doubt.", "states": "All of these are r²SCAN+rVV10's, unless a key names another method. An atom's number is its place in the cell, and a bonded neighbour is any atom within about 1.3 times the sum of the covalent radii, which at a saddle can be a mere contact. Energies count from the surface before the step, with any arriving gas far away. An imaginary wavenumber is from DFT's curvature along a direction that the optimiser's model gave, so its size is a lower limit. A slab's gap and edges are those of the whole thin slab at its k-points, surface states and underside included, so they aren't the material's own. Where a molecule has no bound empty level, its LUMO is a state of its box. The dipole is the whole cell's, and is positive where its positive end is on top. Lists of vibrations hold the other atoms still, and so can give a smaller imaginary one. Positions are those of the molecule and the atoms that hold it, with the vacuum along +z."}, "known_errors": ["This method's transition states missed our check against measurements: r²SCAN+rVV10 put 18 of 19, mostly of small molecules on silicon and metals, lower against the gas than experiments do, and was off by 0.38 eV on average (76% of their mean size, or 3.7 decades in a rate at 250 °C), and rev-vdW-DF2 by 0.30 eV (59%). A second check judged r²SCAN+rVV10's mean errors by pass marks that we fixed beforehand. Its measurements are mostly of small molecules, and its desorptions mostly of weakly bound ones, near 200 K. The 55 free-energy barriers to desorption from metals were 22% off, mostly too high, which passes, but is no better than guessing one value for all (rev-vdW-DF2 was 30% off, mostly too low, and misses). Without Au and Ag r²SCAN+rVV10's error is 32%, which would miss. The 31 on bare oxides and graphite were 18% off, which passes (rev-vdW-DF2 was 29% off, and misses). The 20 prefactors of desorption were 1.5 decades off, mostly too high, which only just passes, but is no better than guessing one value for all. The 16 free-energy barriers to a first reaction on metals were 26% off, mostly too low, which misses (rev-vdW-DF2 was 26% off, mostly too low, and misses). The 14 free-energy barriers to a layer's decomposition on metals were 51% off, mostly too high, which misses, and is no better than guessing one value for all (rev-vdW-DF2 was 50% off, and misses). The worst was four times too high, in a perfect layer that left its fragments no free site, and 3 more layers gave no value. The 10 chances that a precursor reacts at a collision were 4.2 decades off, too high in 8, which misses, and is no better than guessing one value for all (rev-vdW-DF2 was 4.0 decades off, too high in 8, and misses). About half of those references are our estimates from the dose that saturates a face, whereas the calculation is for its best site. The 12 chances that H₂ or CH₄ reacts at a collision with a metal were 1.6 decades off, too high in 12, which passes (rev-vdW-DF2 was 1.0 decades off, too high in 10, and passes). The 43 full layers' densities were 27% off, which misses. On metals the outcome was right for 42 of 43 molecules that react on heating, and 18 of 27 that leave whole, which misses. Another 5 of its slowest cases hadn't ended. No rate was checked for a precursor of Mo, Ru or Hf, on a native oxide, or for any precursor on a layer.", "In r²SCAN+rVV10, 39 bound states moved by 0.02 eV on average (1% of the binding), and by 0.2 eV at most. The tops of 34 fastest reactions moved by 0.11 eV (11% of the barrier): four were lower by 0.1 to 0.5 eV, and three were higher, the worst by 0.8 and 1.2 eV. Once a slower reaction's top fell by 0.5 eV, which made it the fastest. Both searches share their potentials and their rules for sites, so they can miss the same path.", "Outside the rates, energies are electronic ones, extrapolated to no smearing, with no zero-point, thermal or entropy terms and no spin–orbit coupling. They hold for this slab and coverage, and the slab's size wasn't varied for this case.", "The face is one ideal slab, without steps, defects or impurities other than any that its description names, and it carries one such molecule in each cell.", "These are calculated steps on ideal slabs, and no forecast of whether or where a film grows, even where the methods agree. A rule that we built on such steps called 22 of 50 published cases of selective deposition rightly (44%), where always saying “no selectivity” gets 25.", "The Al₂O₃ slab isn't in its lowest form. The values here count from the slab as it was prepared, unless they say otherwise."], "doubts": ["This is one patch of 1.1 nm² of one glass, whose sites differ from each other and from other patches'.", "Some of these results are doubtful; see the notes after them."], "binding": {"value": {"quantity": "adsorption energy, which is negative where it binds. With its sign turned it's the barrier to desorption, if none lies in the way of adsorption", "eV": {"r²SCAN+rVV10": -1.06, "HSE06-D3(BJ)": -1.17, "optB88-vdW": -1.03, "rev-vdW-DF2": -0.91, "ωB97M-V": -1.1}, "agreement": "The slab's 5 methods with dispersion agree on the sign, and span 0.26 eV, or 25% of r²SCAN+rVV10's value."}, "relaxed_poses_above_the_lowest_in_r²SCAN+rVV10_eV": "0.00, 0.00, 0.10, 0.20, 0.43, 0.53. These are the relaxations' own energies, before any search for a lower magnetic state.", "held_by": "1 bond between its Si and the face's O and 2 hydrogen bonds between its Cl and the face's H", "shortest_distances_Å": {"its Si to the face's O": 1.92, "its Cl to the face's H": 2.14}, "its_most_stretched_bond": "Si–Cl, by 14%", "states": {"the surface alone": {"bonded_neighbours_Å": {"O106": "H107 0.96, Al75 1.71", "H111": "O85 0.97"}, "bader_charges_e": {"O106": -1.44, "H111": 0.62}, "gap_eV": {"r²SCAN+rVV10": 4.59, "HSE06-D3(BJ)": 5.68}, "band_edges_from_the_vacuum_eV": {"r²SCAN+rVV10": {"highest_filled": -6.72, "lowest_empty": -2.14}, "HSE06-D3(BJ)": {"highest_filled": -7.6, "lowest_empty": -1.92}}, "dipole_e_Å": -0.24}, "the free molecule": {"bonded_neighbours_Å": {"Si112": "H113 1.48, H115 1.48, H114 1.48, Cl116 2.05", "Cl116": "Si112 2.05"}, "bader_charges_e": {"Si112": 2.84, "Cl116": -0.79}, "homo_lumo_gap_eV": {"r²SCAN+rVV10": 7.31, "HSE06-D3(BJ)": 7.87}}, "the bound molecule": {"bonded_neighbours_Å": {"O106": "H107 0.96, Al75 1.83, Si112 1.92", "H111": "O85 0.98", "Si112": "H113 1.47, H114 1.47, H115 1.48, O106 1.92, Cl116 2.34", "Cl116": "Si112 2.34"}, "bader_charges_e": {"O106": -1.47, "H111": 0.61, "Si112": 2.88, "Cl116": -0.78, "sum over the atoms from the gas": 0.02}, "gap_eV": {"r²SCAN+rVV10": 4.3, "HSE06-D3(BJ)": 5.36}, "dipole_e_Å": -0.4}}, "vibrations": {"method": "r²SCAN+rVV10, harmonic, with imaginary wavenumbers written as negative", "moving_atoms": "H6ClO3Si", "zero_point_energy_less_the_reactants_eV": 0.11, "wavenumbers_per_cm": [3820, 3267, 2811, 2267, 2254, 2217, 1333, 1111, 1072, 1024, 959, 941, 906, 864, 821, 775, 759, 651, 521, 477, 453, 428, 405, 321, 277, 265, 230, 197, 151, 121, 108, 89, 57]}, "positions_Å": "Al75 -1.20 2.48 15.67; O85 3.87 -0.65 14.88; O106 -0.13 2.48 17.15; H107 -0.24 3.26 17.71; H111 3.76 -0.26 15.78; Si112 1.61 1.71 17.42; H113 1.12 0.74 18.42; H114 2.10 3.03 17.86; H115 1.60 1.27 16.01; Cl116 3.80 0.91 17.58"}, "reactions": [{"sort": "exchange of its Cl with the face's O–H", "equation": "O–H* + SiH₃Cl → O–SiH₃* + HCl", "reacting_bonds": {"where_the_path's_search_began": "at an OH bonded to one Al, with that group's own hydrogen", "bonds_to_form": ["H107–Cl116", "Si112–O106"], "bonds_to_break": ["O106–H107", "Si112–Cl116"]}, "outcome": "Three saddles were found on the path. At the path's start a proton had already moved. Driven back in DFT, that crossed a saddle at about -0.51 eV in r²SCAN+rVV10, which isn't clearly above the rest of the path. DFT relaxed another start at this site to a minimum with the by-product still adsorbed, and that gives the products on the surface. No way to it was joined.", "doubts": ["Some of these results are doubtful; see the notes after them."], "values": [{"quantity": "barrier, from the bound molecule to the highest saddle", "eV": {"r²SCAN+rVV10": 0.63, "HSE06-D3(BJ)": 0.71, "optB88-vdW": 0.71, "rev-vdW-DF2": 0.7, "ωB97M-V": 0.64}, "agreement": "The slab's 5 methods with dispersion span 0.08 eV, or 13% of r²SCAN+rVV10's value."}, {"quantity": "energy of the highest saddle, from the reactants apart", "eV": {"r²SCAN+rVV10": -0.43, "HSE06-D3(BJ)": -0.46, "optB88-vdW": -0.32, "rev-vdW-DF2": -0.21, "ωB97M-V": -0.46}, "agreement": "The slab's 5 methods with dispersion agree on the sign, and span 0.25 eV, or 58% of r²SCAN+rVV10's value."}, {"quantity": "reaction energy with all the products on the surface, from the reactants apart", "eV": {"r²SCAN+rVV10": -1.01, "HSE06-D3(BJ)": -1.06, "optB88-vdW": -1.03, "rev-vdW-DF2": -0.89, "ωB97M-V": -1.0}, "agreement": "The slab's 5 methods with dispersion agree on the sign, and span 0.17 eV, or 17% of r²SCAN+rVV10's value."}, {"quantity": "reaction energy with the by-product in the gas, from the reactants apart", "eV": {"r²SCAN+rVV10": -0.44, "HSE06-D3(BJ)": -0.49, "optB88-vdW": -0.45, "rev-vdW-DF2": -0.37, "ωB97M-V": -0.49}, "agreement": "The slab's 5 methods with dispersion agree on the sign, and span 0.12 eV, or 27% of r²SCAN+rVV10's value."}, {"quantity": "desorption energy of the by-product, which includes the surface's relaxation afterwards, with no barrier searched for", "eV": {"r²SCAN+rVV10": 0.56, "HSE06-D3(BJ)": 0.57, "optB88-vdW": 0.58, "rev-vdW-DF2": 0.52, "ωB97M-V": 0.51}, "agreement": "The slab's 5 methods with dispersion agree on the sign, and span 0.07 eV, or 12% of r²SCAN+rVV10's value."}], "states": [{"state": "the path's start", "is": "a minimum", "energy_eV": -0.57, "lengths_Å": {"H107–Cl116": 3.5, "Si112–O106": 3.04, "O106–H107": 0.96, "Si112–Cl116": 2.07}, "bonded_neighbours_Å": {"O106": "H107 0.96, Al75 1.74", "H107": "O106 0.96", "Si112": "H114 1.47, H115 1.48, H113 1.48, Cl116 2.07", "Cl116": "Si112 2.07"}, "bader_charges_e": {"O106": -1.42, "H107": 0.57, "Si112": 2.85, "Cl116": -0.79, "sum over the atoms from the gas": 0.0}, "gap_eV": {"r²SCAN+rVV10": 4.55, "HSE06-D3(BJ)": 5.63}, "dipole_e_Å": -0.2, "other_bonds_since_the_reactants": "O69–H108 formed, and O79–H108 parted"}, {"state": "saddle 1", "is": "a saddle", "energy_eV": -0.49, "lengths_Å": {"H107–Cl116": 3.36, "Si112–O106": 2.4, "O106–H107": 0.96, "Si112–Cl116": 2.09}, "angles_deg": {"O106–H107–Cl116": 58, "Si112–Cl116–H107": 58, "H107–O106–Si112": 108, "Cl116–Si112–O106": 83}, "imaginary_wavenumber_per_cm": 43, "bonded_neighbours_Å": {"O106": "H107 0.96, Al75 1.76", "H107": "O106 0.96", "Si112": "H114 1.47, H115 1.48, H113 1.49, Cl116 2.09", "Cl116": "Si112 2.09"}, "bader_charges_e": {"O106": -1.41, "H107": 0.57, "Si112": 2.87, "Cl116": -0.8}, "gap_eV": {"r²SCAN+rVV10": 4.56, "HSE06-D3(BJ)": 5.58}, "dipole_e_Å": -0.3, "other_bonds_since_the_reactants": "O69–H108 formed, and O79–H108 parted"}, {"state": "intermediate 1", "is": "a minimum", "energy_eV": -0.51, "lengths_Å": {"H107–Cl116": 3.27, "Si112–O106": 2.03, "O106–H107": 0.96, "Si112–Cl116": 2.14}, "other_bonds_since_the_reactants": "O69–H108 formed, and O79–H108 parted"}, {"state": "saddle 2", "is": "a saddle", "energy_eV": -0.43, "lengths_Å": {"H107–Cl116": 2.7, "Si112–O106": 1.89, "O106–H107": 0.97, "Si112–Cl116": 2.25}, "angles_deg": {"O106–H107–Cl116": 84, "Si112–Cl116–H107": 57, "H107–O106–Si112": 111, "Cl116–Si112–O106": 84}, "imaginary_wavenumber_per_cm": 139, "bonded_neighbours_Å": {"O106": "H107 0.97, Al75 1.83, Si112 1.89", "H107": "O106 0.97", "Si112": "H114 1.48, H115 1.50, H113 1.50, O106 1.89, Cl116 2.25", "Cl116": "Si112 2.25"}, "bader_charges_e": {"O106": -1.46, "H107": 0.6, "Si112": 2.9, "Cl116": -0.79}, "gap_eV": {"r²SCAN+rVV10": 4.19, "HSE06-D3(BJ)": 4.97}, "dipole_e_Å": -0.41, "other_bonds_since_the_reactants": "O69–H108 formed, and O79–H108 parted"}, {"state": "intermediate 2", "is": "a minimum", "energy_eV": -1.25, "lengths_Å": {"H107–Cl116": 1.81, "Si112–O106": 1.67, "O106–H107": 1.04, "Si112–Cl116": 3.92}, "bonded_neighbours_Å": {"O106": "H107 1.04, Si112 1.67, Al75 1.87", "H107": "O106 1.04", "Si112": "H115 1.48, H114 1.48, H113 1.48, O106 1.67", "Cl116": "none"}, "bader_charges_e": {"O106": -1.57, "H107": 0.62, "Si112": 2.94, "Cl116": -0.74}, "gap_eV": {"r²SCAN+rVV10": 4.44, "HSE06-D3(BJ)": 5.55}, "dipole_e_Å": -0.08, "other_bonds_since_the_reactants": "O69–H108 formed, and O79–H108 parted"}, {"state": "saddle 3", "is": "a saddle", "energy_eV": -0.66, "lengths_Å": {"H107–Cl116": 1.29, "Si112–O106": 1.6, "O106–H107": 2.59, "Si112–Cl116": 4.04}, "angles_deg": {"O106–H107–Cl116": 139, "Si112–Cl116–H107": 4, "H107–O106–Si112": 78, "Cl116–Si112–O106": 65}, "imaginary_wavenumber_per_cm": 208, "bonded_neighbours_Å": {"O106": "Si112 1.60, Al75 1.74", "H107": "Cl116 1.29", "Si112": "H115 1.49, H114 1.50, H113 1.50, O106 1.60", "Cl116": "H107 1.29"}, "bader_charges_e": {"O106": -1.69, "H107": 0.33, "Si112": 2.96, "Cl116": -0.34}, "gap_eV": {"r²SCAN+rVV10": 4.59, "HSE06-D3(BJ)": 5.66}, "dipole_e_Å": -0.33, "other_bonds_since_the_reactants": "O69–H108 formed, and O79–H108 parted"}, {"state": "the path's end", "is": "a minimum", "energy_eV": -0.69, "lengths_Å": {"H107–Cl116": 1.3, "Si112–O106": 1.59, "O106–H107": 3.18, "Si112–Cl116": 4.04}, "bonded_neighbours_Å": {"O106": "Si112 1.59, Al75 1.74", "H107": "Cl116 1.30", "Si112": "H115 1.49, H113 1.50, H114 1.50, O106 1.59", "Cl116": "H107 1.30"}, "bader_charges_e": {"O106": -1.69, "H107": 0.33, "Si112": 2.97, "Cl116": -0.36}, "gap_eV": {"r²SCAN+rVV10": 4.6, "HSE06-D3(BJ)": 5.68}, "dipole_e_Å": -0.27, "other_bonds_since_the_reactants": "O69–H108 formed, and O79–H108 parted"}, {"state": "the surface after the step", "is": "a minimum", "lengths_Å": {"Si112–O106": 1.61}, "bonded_neighbours_Å": {"O106": "Si112 1.61, Al75 1.74", "Si112": "H115 1.48, H113 1.50, H114 1.50, O106 1.61"}, "bader_charges_e": {"O106": -1.69, "Si112": 2.96}, "gap_eV": {"r²SCAN+rVV10": 4.63, "HSE06-D3(BJ)": 5.65}, "band_edges_from_the_vacuum_eV": {"r²SCAN+rVV10": {"highest_filled": -6.95, "lowest_empty": -2.31}, "HSE06-D3(BJ)": {"highest_filled": -7.75, "lowest_empty": -2.1}}, "dipole_e_Å": -0.36, "other_bonds_since_the_reactants": "O69–H108 formed, and O79–H108 parted"}, {"state": "the leaving gas", "is": "a molecule of HCl", "lengths_Å": {"H107–Cl116": 1.28}, "bonded_neighbours_Å": {"H107": "Cl116 1.28", "Cl116": "H107 1.28"}, "bader_charges_e": {"H107": 0.29, "Cl116": -0.29}, "homo_lumo_gap_eV": {"r²SCAN+rVV10": 7.77, "HSE06-D3(BJ)": 8.29}}, {"state": "the products together on the surface", "bonded_neighbours_Å": {"O106": "Si112 1.63, Al75 1.77", "H107": "Cl116 1.34", "Si112": "H113 1.48, H114 1.49, H115 1.50, O106 1.63", "Cl116": "H107 1.34"}, "bader_charges_e": {"O106": -1.65, "H107": 0.42, "Si112": 2.95, "Cl116": -0.47}, "gap_eV": {"r²SCAN+rVV10": 4.62, "HSE06-D3(BJ)": 5.72}, "dipole_e_Å": -0.46}], "vibrations_at_its_top": {"method": "r²SCAN+rVV10, harmonic, with imaginary wavenumbers written as negative", "moving_atoms": "H5ClO3Si", "zero_point_energy_less_the_reactants_eV": 0.11, "wavenumbers_per_cm": [3771, 2979, 2237, 2113, 2046, 1299, 1207, 1054, 997, 928, 852, 837, 755, 706, 664, 544, 531, 478, 458, 411, 394, 334, 306, 244, 182, 131, 104, 79, 55, -144]}, "positions_Å": {"saddle 2": "Al75 9.13 2.50 15.67; O106 10.08 2.56 17.23; H107 10.74 3.28 17.20; Si112 10.77 1.05 18.13; H113 11.28 -0.35 18.34; H114 11.18 1.80 19.34; H115 9.31 0.69 18.19; Cl116 12.48 1.27 16.68", "the surface after the step": "Al75 9.24 2.51 15.75; O106 10.23 2.42 17.17; Si112 11.43 1.40 17.52; H113 10.92 0.08 18.02; H114 12.26 1.09 16.31; H115 12.34 1.95 18.56"}, "notes_on_the_results": {"doubts": ["By the path's start, O79–H108 parted too. The energies include that.", "At saddle 3 none of the step's own bonds is clearly forming or breaking: each is either well beyond a bond's length or little changed by the unstable mode, in which H107 moves most. So it's either a very loose saddle or that of another motion on the way, such as a group's turning. Values that rest on it are this path's, and a better path may lie lower."]}}, {"sort": "exchange of its H with the face's O–H", "equation": "O–H* + SiH₃Cl → O–SiH₂Cl* + H₂", "reacting_bonds": {"where_the_path's_search_began": "at an OH bonded to two Al, with that group's own hydrogen", "bonds_to_form": ["H111–H114", "Si112–O85"], "bonds_to_break": ["O85–H111", "Si112–H114"]}, "outcome": "Two saddles were found on the path. At the path's start a proton had already moved. Driven back in DFT, that crossed a saddle at about -0.71 eV in r²SCAN+rVV10, which isn't clearly above the rest of the path.", "doubts": ["Some of these results are doubtful; see the notes after them."], "values": [{"quantity": "barrier, from the bound molecule to the highest saddle", "eV": {"r²SCAN+rVV10": 1.08, "HSE06-D3(BJ)": 1.24, "optB88-vdW": 1.05, "rev-vdW-DF2": 1.02, "ωB97M-V": 1.33}, "agreement": "The slab's 5 methods with dispersion span 0.31 eV, or 29% of r²SCAN+rVV10's value."}, {"quantity": "energy of the highest saddle, from the reactants apart", "eV": {"r²SCAN+rVV10": 0.02, "HSE06-D3(BJ)": 0.07, "optB88-vdW": 0.02, "rev-vdW-DF2": 0.11, "ωB97M-V": 0.23}, "agreement": "The slab's 5 methods with dispersion agree on the sign, and span 0.21 eV."}, {"quantity": "reaction energy with all the products on the surface, from the reactants apart", "eV": {"r²SCAN+rVV10": -1.27, "HSE06-D3(BJ)": -1.28, "optB88-vdW": -1.27, "rev-vdW-DF2": -1.11, "ωB97M-V": -1.3}, "agreement": "The slab's 5 methods with dispersion agree on the sign, and span 0.19 eV, or 15% of r²SCAN+rVV10's value."}, {"quantity": "reaction energy with the by-product in the gas, from the reactants apart", "eV": {"r²SCAN+rVV10": -1.18, "HSE06-D3(BJ)": -1.2, "optB88-vdW": -1.22, "rev-vdW-DF2": -1.08, "ωB97M-V": -1.18}, "agreement": "The slab's 5 methods with dispersion agree on the sign, and span 0.14 eV, or 12% of r²SCAN+rVV10's value."}, {"quantity": "desorption energy of the by-product, which includes the surface's relaxation afterwards, with no barrier searched for", "eV": {"r²SCAN+rVV10": 0.09, "HSE06-D3(BJ)": 0.08, "optB88-vdW": 0.06, "rev-vdW-DF2": 0.03, "ωB97M-V": 0.12}, "agreement": "The slab's 5 methods with dispersion agree on the sign, and span 0.09 eV, about a value near zero."}], "states": [{"state": "saddle 1", "is": "a saddle", "energy_eV": 0.02, "lengths_Å": {"H111–H114": 0.92, "Si112–O85": 3.22, "O85–H111": 1.32, "Si112–H114": 1.76}, "angles_deg": {"O85–H111–H114": 173, "Si112–H114–H111": 109, "H111–O85–Si112": 33, "H114–Si112–O85": 41}, "imaginary_wavenumber_per_cm": 551, "bonded_neighbours_Å": {"O85": "Al83 1.79, Al73 1.80", "H111": "H114 0.92", "Si112": "H115 1.48, H113 1.50, H114 1.76, O109 1.73, Cl116 2.10", "H114": "H111 0.92, Si112 1.76"}, "bader_charges_e": {"O85": -1.58, "H111": 0.39, "Si112": 2.97, "H114": -0.47}, "gap_eV": {"r²SCAN+rVV10": 4.38, "HSE06-D3(BJ)": 5.5}, "dipole_e_Å": -0.23, "other_bonds_since_the_reactants": "O69–H108 and O109–Si112 formed, and O74–Al83 and O79–H108 parted"}, {"state": "the path's end", "is": "a minimum", "energy_eV": -1.27, "lengths_Å": {"H111–H114": 0.75, "Si112–O85": 1.75, "O85–H111": 2.67, "Si112–H114": 3.37}, "bonded_neighbours_Å": {"O85": "Si112 1.75, Al83 1.86, Al73 1.94", "H111": "H114 0.75", "Si112": "H113 1.47, H115 1.48, O85 1.75, O109 1.81, Cl116 2.23", "H114": "H111 0.75"}, "bader_charges_e": {"O85": -1.71, "H111": -0.1, "Si112": 3.03, "H114": 0.08}, "gap_eV": {"r²SCAN+rVV10": 4.35, "HSE06-D3(BJ)": 5.45}, "dipole_e_Å": -0.32, "other_bonds_since_the_reactants": "O69–H108 and O109–Si112 formed, and O74–Al83 and O79–H108 parted"}, {"state": "the surface after the step", "is": "a minimum", "lengths_Å": {"Si112–O85": 1.74}, "bonded_neighbours_Å": {"O85": "Si112 1.74, Al83 1.85, Al73 1.96", "Si112": "H113 1.47, H115 1.48, O85 1.74, O109 1.83, Cl116 2.23"}, "bader_charges_e": {"O85": -1.71, "Si112": 3.02}, "gap_eV": {"r²SCAN+rVV10": 4.2, "HSE06-D3(BJ)": 5.32}, "band_edges_from_the_vacuum_eV": {"r²SCAN+rVV10": {"highest_filled": -6.55, "lowest_empty": -2.36}, "HSE06-D3(BJ)": {"highest_filled": -7.45, "lowest_empty": -2.12}}, "dipole_e_Å": -0.35, "other_bonds_since_the_reactants": "O69–H108 and O109–Si112 formed, and O74–Al83 and O79–H108 parted"}], "notes_on_the_results": {"doubts": ["By the path's start, O69–H108 formed, and O79–H108 parted too. The energies include that."]}}, {"sort": "scission of its Si–Cl bond", "equation": "SiH₃Cl → SiH₃* + Cl*, with one of the face's OH pulled off it and onto the Si in the product's settled form, so that the unit has no bond to the face", "reacting_bonds": {"where_the_path's_search_began": "with the molecule's Si brought to an OH bonded to one Al, and its Cl to an Al atom bonded to four O, across the bond between those", "bonds_to_form": ["Si112–O103", "Cl116–Al84"], "bonds_to_break": ["Si112–Cl116"], "bonds_free_to_break_or_stay": ["O103–Al84"]}, "outcome": "One saddle was found on the path. Another proposed path has a saddle 0.60 eV lower in r²SCAN+rVV10, but was passed over, as its product was poorer or its other stages higher or not found. The product has a lower form, which a learned potential found and DFT relaxed, and the way to it wasn't calculated. The reaction energy is that form's.", "doubts": ["Some of these results are doubtful; see the notes after them."], "values": [{"quantity": "barrier, from the bound molecule to the highest saddle", "eV": {"r²SCAN+rVV10": 1.24, "HSE06-D3(BJ)": 1.29, "optB88-vdW": 1.24, "rev-vdW-DF2": 1.21, "ωB97M-V": 1.3}, "agreement": "The slab's 5 methods with dispersion span 0.09 eV, or 7% of r²SCAN+rVV10's value."}, {"quantity": "energy of the highest saddle, from the reactants apart", "eV": {"r²SCAN+rVV10": 0.17, "HSE06-D3(BJ)": 0.12, "optB88-vdW": 0.21, "rev-vdW-DF2": 0.3, "ωB97M-V": 0.2}, "agreement": "The slab's 5 methods with dispersion agree on the sign, and span 0.18 eV, or 106% of r²SCAN+rVV10's value."}, {"quantity": "reaction energy with all the products on the surface, from the reactants apart", "eV": {"r²SCAN+rVV10": -1.07, "HSE06-D3(BJ)": -1.11, "optB88-vdW": -1.07, "rev-vdW-DF2": -0.94, "ωB97M-V": -1.05}, "agreement": "The slab's 5 methods with dispersion agree on the sign, and span 0.17 eV, or 16% of r²SCAN+rVV10's value."}], "states": [{"state": "the saddle", "is": "a saddle", "energy_eV": 0.17, "lengths_Å": {"Si112–O103": 1.92, "Cl116–Al84": 2.86, "Si112–Cl116": 2.28, "O103–Al84": 1.8}, "angles_deg": {"Cl116–Si112–O103": 80, "Al84–O103–Si112": 131, "Si112–Cl116–Al84": 81, "O103–Al84–Cl116": 67}, "imaginary_wavenumber_per_cm": 229, "bonded_neighbours_Å": {"Al84": "O77 1.77, O87 1.77, O100 1.79, O103 1.80", "O103": "H104 0.97, Al84 1.80, Si112 1.92", "Si112": "H113 1.48, H115 1.49, H114 1.50, O103 1.92, Cl116 2.28", "Cl116": "Si112 2.28"}, "bader_charges_e": {"Al84": 2.59, "O103": -1.49, "Si112": 2.89, "Cl116": -0.79, "sum over the atoms from the gas": 0.01}, "gap_eV": {"r²SCAN+rVV10": 4.39, "HSE06-D3(BJ)": 5.2}, "dipole_e_Å": -0.65}, {"state": "the settled product", "bonded_neighbours_Å": {"Al84": "O77 1.76, O87 1.81, O100 1.82, Cl116 2.15", "O103": "H104 1.00, Si112 1.66", "Si112": "H113 1.48, H114 1.48, H115 1.49, O103 1.66", "Cl116": "Al84 2.15"}, "bader_charges_e": {"Al84": 2.56, "O103": -1.5, "Si112": 2.95, "Cl116": -0.82}, "gap_eV": {"r²SCAN+rVV10": 4.61, "HSE06-D3(BJ)": 5.67}, "dipole_e_Å": -0.24}], "notes_on_the_results": {"doubts": ["Its product is a neutral SiH₄O with no bond to the face, which could desorb. That wasn't calculated, so its rate isn't that of anything's staying, and leaves out any escape before that product falls back."]}}], "rates": {"about": "Rates are by transition-state theory, from each named method's energies on r²SCAN+rVV10's structures, with a value for each temperature. The spread is the range of the methods' logarithms. rev-vdW-DF2 and optB88-vdW are close kin, so their agreement shows little. Gases are ideal, with their translation, rigid rotation, symmetry number and spin. Calculated vibrations are r²SCAN+rVV10's harmonic ones, of the whole molecule and of the surface's light atoms that it engages. A small imaginary one counts as real, and any under 50 cm⁻¹ is raised to that. Estimated vibrations come from a rule of ours, which turns a gas's rigid motions into soft vibrations and is fitted to calculated ones, so their prefactors are only typical ones. On 919 calculated states, most of them outside that fit, it misses the free energy's thermal part by 12% on average (about 13-fold in a rate at 280 °C), and by far more with bulky ligands, so it's shifted to match a like calculated state where there is one. Every site is taken to cover 0.2 nm², to match the calculated one, to ignore its neighbours and to trap each molecule that strikes it while it's empty. Desorption follows from that by detailed balance. “At once” marks a constant over kT/h, about 10¹³ s⁻¹, where this theory fails and no spread is given. A reaction's rate is how fast an unreacted site is converted for good, if that were its only reaction. A product can fall back until its by-product leaves, or until a further step uses it up, which is assumed to take a second. Only the time that a site spends unreacted is counted, so a rate can exceed that step's. The rate includes the wait for a molecule, so it can't exceed the collisions, and methods that all reach that limit may still differ on the barrier. Tunnelling, other conformers and a weakly bound molecule's free gliding are left out, so the spread isn't the whole error. These are single steps on an ideal face, and not rates of growth.", "celsius": [150, 250, 350, 450], "gas_pressure_Pa": 10, "log10_collisions_with_a_site_per_second": [4.5, 4.5, 4.4, 4.4], "the_whole_molecule": {"vibrations": "calculated", "entropy_of_adsorption_J_per_mol_K_at_250_C_and_1_bar": -168, "desorption": {"log10_prefactor_per_second_at_250_C": 17.0, "arrhenius_activation_energy_eV_at_250_C": {"r²SCAN+rVV10": 0.91, "rev-vdW-DF2": 0.76, "optB88-vdW": 0.87, "HSE06-D3(BJ)": 1.02, "ωB97M-V": 0.95}, "log10_rate_constant_per_second": {"r²SCAN+rVV10": [6.2, 8.3, 9.6, 10.6], "rev-vdW-DF2": [7.9, 9.7, 10.9, 11.7], "optB88-vdW": [6.6, 8.6, 9.9, 10.9], "HSE06-D3(BJ)": [4.8, 7.2, 8.7, 9.8], "ωB97M-V": [5.7, 7.9, 9.3, 10.4], "spread": [3.1, 2.5, 2.2, 1.9]}}, "log10_share_of_sites_taken_if_it_did_not_react": {"r²SCAN+rVV10": [-1.7, -3.8, -5.2, -6.3], "rev-vdW-DF2": [-3.4, -5.2, -6.4, -7.3], "optB88-vdW": [-2.1, -4.1, -5.5, -6.5], "HSE06-D3(BJ)": [-0.5, -2.7, -4.3, -5.5], "ωB97M-V": [-1.2, -3.4, -4.9, -6.0], "spread": [2.9, 2.5, 2.1, 1.8]}}, "reactions": [{"equation": "O–H* + SiH₃Cl → O–SiH₃* + HCl", "vibrations": "calculated", "over_its_transition_state_from_the_bound_molecule": {"log10_prefactor_per_second_at_250_C": 12.5, "arrhenius_activation_energy_eV_at_250_C": {"r²SCAN+rVV10": 0.63, "rev-vdW-DF2": 0.7, "optB88-vdW": 0.71, "HSE06-D3(BJ)": 0.71, "ωB97M-V": 0.64}, "log10_rate_constant_per_second": {"r²SCAN+rVV10": [5.0, 6.4, 7.4, 8.1], "rev-vdW-DF2": [4.1, 5.7, 6.8, 7.6], "optB88-vdW": [4.0, 5.7, 6.8, 7.6], "HSE06-D3(BJ)": [4.0, 5.6, 6.7, 7.5], "ωB97M-V": [4.9, 6.4, 7.3, 8.1], "spread": [1.0, 0.8, 0.7, 0.6]}}, "log10_reverse_rate_constant_per_second": {"r²SCAN+rVV10": [3.6, 5.2, 6.3, 7.0], "rev-vdW-DF2": [2.4, 4.2, 5.4, 6.3], "optB88-vdW": [2.0, 3.9, 5.1, 6.1], "HSE06-D3(BJ)": [3.4, 5.0, 6.1, 6.9], "ωB97M-V": [4.2, 5.6, 6.6, 7.3], "spread": [2.2, 1.7, 1.5, 1.2]}, "desorption_of_its_by_product": {"log10_prefactor_per_second_at_250_C": 15.2, "arrhenius_activation_energy_eV_at_250_C": {"r²SCAN+rVV10": 0.49, "rev-vdW-DF2": 0.45, "optB88-vdW": 0.51, "HSE06-D3(BJ)": 0.5, "ωB97M-V": 0.43}, "log10_rate_constant_per_second": {"r²SCAN+rVV10": [9.4, 10.5, 11.3, 11.8], "rev-vdW-DF2": [9.9, 10.9, 11.6, 12.1], "optB88-vdW": [9.2, 10.3, 11.1, 11.7], "HSE06-D3(BJ)": [9.3, 10.5, 11.2, 11.7], "ωB97M-V": [10.0, 11.0, 11.7, 12.2], "spread": [0.8, 0.7, 0.6, 0.5]}}, "log10_chance_that_a_colliding_molecule_reacts_before_it_leaves": {"r²SCAN+rVV10": [-1.2, -1.8, -2.2, -2.5], "rev-vdW-DF2": [-3.8, -4.0, -4.1, -4.1], "optB88-vdW": [-2.5, -2.9, -3.1, -3.3], "HSE06-D3(BJ)": [-0.9, -1.5, -2.0, -2.3], "ωB97M-V": [-0.9, -1.5, -2.0, -2.3], "spread": [2.9, 2.5, 2.1, 1.8]}, "log10_rate_per_site_per_second_if_it_were_the_only_reaction": {"r²SCAN+rVV10": [3.3, 2.6, 2.2, 1.9], "rev-vdW-DF2": [0.7, 0.5, 0.4, 0.3], "optB88-vdW": [2.0, 1.5, 1.3, 1.1], "HSE06-D3(BJ)": [3.5, 2.9, 2.4, 2.1], "ωB97M-V": [3.6, 2.9, 2.4, 2.1], "spread": [2.9, 2.4, 2.0, 1.8]}}, {"equation": "O–H* + SiH₃Cl → O–SiH₂Cl* + H₂", "vibrations": "calculated and estimated", "over_its_transition_state_from_the_bound_molecule": {"log10_prefactor_per_second_at_250_C": 12.5, "log10_rate_constant_per_second": {"r²SCAN+rVV10": [0.9, 3.1, 4.6, 5.7], "rev-vdW-DF2": [1.6, 3.7, 5.1, 6.1], "optB88-vdW": [1.3, 3.4, 4.9, 6.0], "HSE06-D3(BJ)": [-1.0, 1.5, 3.3, 4.6], "ωB97M-V": [-2.0, 0.8, 2.6, 4.0], "spread": [3.6, 2.9, 2.5, 2.1]}}, "log10_rate_per_site_per_second_if_it_were_the_only_reaction": {"r²SCAN+rVV10": [-0.8, -0.7, -0.6, -0.5], "rev-vdW-DF2": [-1.9, -1.6, -1.3, -1.2], "optB88-vdW": [-0.8, -0.7, -0.6, -0.5], "HSE06-D3(BJ)": [-1.5, -1.2, -1.0, -0.9], "ωB97M-V": [-3.2, -2.7, -2.3, -2.0], "spread": [2.4, 2.0, 1.7, 1.5]}}, {"equation": "SiH₃Cl → SiH₃* + Cl*, with one of the face's OH pulled off it and onto the Si in the product's settled form, so that the unit has no bond to the face", "note": "By r²SCAN+rVV10 at 250 °C its product mostly falls back, so its rate rests on the assumed further step, and would be higher if that is quicker.", "vibrations": "calculated and estimated", "over_its_transition_state_from_the_bound_molecule": {"log10_prefactor_per_second_at_250_C": 12.5, "log10_rate_constant_per_second": {"r²SCAN+rVV10": [-2.2, 0.6, 2.5, 3.9], "rev-vdW-DF2": [-1.9, 0.8, 2.7, 4.1], "optB88-vdW": [-2.3, 0.5, 2.5, 3.8], "HSE06-D3(BJ)": [-2.9, 0.1, 2.1, 3.5], "ωB97M-V": [-3.0, 0.0, 2.0, 3.5], "spread": [1.1, 0.8, 0.7, 0.6]}}, "log10_rate_per_site_per_second_if_it_were_the_only_reaction": {"r²SCAN+rVV10": [-3.9, -4.0, -5.5, -6.6], "rev-vdW-DF2": [-5.4, -5.2, -6.5, -7.5], "optB88-vdW": [-4.4, -4.0, -5.4, -6.6], "HSE06-D3(BJ)": [-3.4, -3.5, -5.1, -6.3], "ωB97M-V": [-4.2, -4.1, -5.6, -6.7], "spread": [2.0, 1.7, 1.4, 1.2]}}]}, "notes_on_the_results": {"doubts": ["One of the face's protons moved to, or well towards, another atom under the bound molecule. The binding includes that, and no barrier to it was searched for."]}, "run_times": ["placing of the adsorbate's starts, by geometry alone: 3 s on 4 vCPUs (AMD EPYC).", "relaxations with a learned potential, and not DFT, 2 runs (116 atoms): 2 to 39 s each on one shared H100.", "anneals by molecular dynamics, and relaxations with a learned potential, and not DFT, 5 runs (114 to 116 atoms): 35 to 57 s each on one shared H100.", "search for poses with the learned potential PET-MAD-S 1.6.0 and D3 (116 atoms): 1,579 s on 16 vCPUs (Intel Xeon).", "r²SCAN+rVV10 relaxation, with the learned potential PET-MAD choosing the steps, 18 runs (111 to 116 atoms): 33 to 230 s each on 16 vCPUs (AMD EPYC, Intel Xeon).", "r²SCAN+rVV10 single point, with a search for lower electronic states, 31 runs (111 to 116 atoms): 36 to 290 s each on 16 vCPUs (AMD EPYC, Intel Xeon).", "r²SCAN+rVV10 relaxation of a molecule in the DFT code, with the learned potential PET-MAD choosing the steps, 4 runs (2 to 5 atoms): 12 to 74 s each on 8 vCPUs (AMD EPYC, Intel Xeon).", "r²SCAN+rVV10 single point of a molecule in the DFT code, with a search for lower electronic states, 4 runs (2 to 5 atoms): 17 to 87 s each on 8 vCPUs (AMD EPYC, Intel Xeon).", "search for the step's paths with the learned potential PET-MAD and D3(BJ), 3 runs (116 atoms): 6,971 to 10,392 s each on 16 vCPUs (AMD EPYC).", "first guesses at the step's saddles with the learned potential PET-MAD and D3(BJ), 3 runs (116 atoms): 355 to 681 s each on 16 vCPUs (AMD EPYC, Intel Xeon).", "searches for saddles and their ends with a learned potential, and not DFT, 9 runs (116 atoms): 27 to 485 s each on one shared H100.", "turning groups about their bonds, with no energies, 3 runs: 2 to 3 s each on 4 vCPUs (Intel Xeon).", "checks of the proposed structures with the learned potential PET-MAD and D3(BJ), 3 runs (116 atoms): 223 to 673 s each on 8 vCPUs (AMD EPYC).", "r²SCAN+rVV10 search for saddles and their ends in the DFT code, with the learned potential PET-MAD choosing the steps, 3 runs (116 atoms): 1,132 to 2,204 s each on 32 vCPUs (Intel Xeon).", "rev-vdW-DF2 single point of a molecule in the DFT code, with a search for lower electronic states, 4 runs (2 to 5 atoms): 10 to 55 s each on 8 vCPUs (AMD EPYC, Intel Xeon).", "optB88-vdW single point of a molecule in the DFT code, with a search for lower electronic states, 4 runs (2 to 5 atoms): 8 to 25 s each on 8 vCPUs (AMD EPYC).", "HSE06-D3(BJ) single point of a molecule in the DFT code, with a search for lower electronic states, 4 runs (2 to 5 atoms): 15 to 58 s each on 8 vCPUs (AMD EPYC, Intel Xeon).", "ωB97M-V single point of a molecule in the DFT code, with a search for lower electronic states, 4 runs (2 to 5 atoms): 21 to 69 s each on 8 vCPUs (AMD EPYC, Intel Xeon).", "rev-vdW-DF2 single point, with a search for lower electronic states, 4 runs (111 to 116 atoms): 30 to 61 s each on 16 vCPUs (AMD EPYC).", "optB88-vdW single point, with a search for lower electronic states, 4 runs (111 to 116 atoms): 39 to 102 s each on 16 vCPUs (AMD EPYC, Intel Xeon).", "HSE06-D3(BJ) single point, with a search for lower electronic states (111 atoms): 14 s on one H200.", "ωB97M-V single point, with a search for lower electronic states (111 atoms): 23 s on one H200.", "rev-vdW-DF2 single points on 7 structures in the DFT code, with a search for lower electronic states (116 atoms): 641 s on 16 vCPUs (Intel Xeon).", "optB88-vdW single points on 7 structures in the DFT code, with a search for lower electronic states (116 atoms): 272 s on 16 vCPUs (AMD EPYC).", "HSE06-D3(BJ) single points on 7 structures in the DFT code, with a search for lower electronic states (116 atoms): 2,771 s on 16 vCPUs (Intel Xeon).", "ωB97M-V single points on 7 structures in the DFT code, with a search for lower electronic states (116 atoms): 8,192 s on 16 vCPUs (Intel Xeon).", "HSE06-D3(BJ) single point, with a search for lower electronic states, 3 runs (116 atoms): 129 to 201 s each on 16 vCPUs (AMD EPYC).", "ωB97M-V single point, with a search for lower electronic states, 3 runs (116 atoms): 436 to 532 s each on 16 vCPUs (AMD EPYC).", "rev-vdW-DF2 single points on 3 structures in the DFT code, with a search for lower electronic states (116 atoms): 632 s on 16 vCPUs (Intel Xeon).", "optB88-vdW single points on 3 structures in the DFT code, with a search for lower electronic states (116 atoms): 144 s on 16 vCPUs (AMD EPYC).", "HSE06-D3(BJ) single points on 3 structures in the DFT code, with a search for lower electronic states (116 atoms): 403 s on 16 vCPUs (AMD EPYC).", "ωB97M-V single points on 3 structures in the DFT code, with a search for lower electronic states (116 atoms): 1,747 s on 16 vCPUs (AMD EPYC).", "r²SCAN+rVV10 search for saddles and their ends in the DFT code, with the learned potential PET-MAD choosing the steps, 5 runs (116 atoms): 219 to 3,304 s each on 16 vCPUs (AMD EPYC, Intel Xeon).", "rev-vdW-DF2 single points on 4 structures in the DFT code, with a search for lower electronic states (116 atoms): 362 s on 16 vCPUs (Intel Xeon).", "optB88-vdW single points on 4 structures in the DFT code, with a search for lower electronic states (116 atoms): 376 s on 16 vCPUs (Intel Xeon).", "HSE06-D3(BJ) single points on 4 structures in the DFT code, with a search for lower electronic states (116 atoms): 1,658 s on 16 vCPUs (Intel Xeon).", "ωB97M-V single points on 4 structures in the DFT code, with a search for lower electronic states (116 atoms): 4,005 s on 16 vCPUs (Intel Xeon).", "rev-vdW-DF2 single points on 6 structures in the DFT code, with a search for lower electronic states (116 atoms): 545 s on 16 vCPUs (AMD EPYC).", "optB88-vdW single points on 6 structures in the DFT code, with a search for lower electronic states (116 atoms): 591 s on 16 vCPUs (Intel Xeon).", "HSE06-D3(BJ) single points on 6 structures in the DFT code, with a search for lower electronic states (116 atoms): 1,720 s on 16 vCPUs (AMD EPYC).", "ωB97M-V single points on 6 structures in the DFT code, with a search for lower electronic states (116 atoms): 4,034 s on 16 vCPUs (AMD EPYC).", "r²SCAN+rVV10 force constants by finite differences in the DFT code, 7 runs (111 to 116 atoms): 175 to 679 s each on 16 vCPUs (AMD EPYC, Intel Xeon).", "r²SCAN+rVV10 force constants by finite differences in the DFT code, 2 runs (2 to 5 atoms): 80 to 86 s each on 8 vCPUs (AMD EPYC, Intel Xeon)."]}